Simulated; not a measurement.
{"formula": "GaSbO3", "space_group": "Pcca", "property": "Mössbauer parameters", "of": {"nucleus": "121Sb"}, "method": {"name": "r²SCAN", "program": "dft", "known_error": "In our tests its isomer shifts missed 16 measured ones by 0.5 mm/s on average, and its quadrupole couplings missed 83 measured ones of various elements, three of them Sb's, by 10% in the median."}, "notes": ["The parameters are for atoms at rest. Velocities are for the γ ray of 37.13 keV. The coupling is eQVzz, for the ground level's tabulated quadrupole moment Q of −543 mb (Stone, IAEA, INDC(NDS)-0833, 2021).", "The isomer shift is against InSb, from the density at the nucleus by a straight line that is fitted to the measured shifts of 16 sites. In our tests that line put InSb itself at +0.47 mm/s, and not at zero. How well it ranks similar crystals hasn't been tested.", "Spin–orbit coupling is left out, which can move the gradients at and beside Sb. In our tests it moved some heavy elements' by next to nothing, and Bi's in Bi₂Se₃ by over half.", "The remaining notes are on the crystal's structure and ground state.", "The gap in r²SCAN is typically 20 to 30% too narrow, by our tests."], "structure": {"cell": {"a": 5.338, "b": 5.042, "c": 9.947}, "sites": [["Ga", "4d", 0.25, 0, 0.142], ["Sb", "4e", 0.25, 0.5, 0.3973], ["O", "4c", 0, 0.1274, 0.25], ["O", "8f", 0.0929, 0.2726, 0.5441]], "relaxed_in": "r²SCAN", "starting_structure": "a guess, made by putting other elements into another crystal's structure, and relaxing or resizing it with learned potentials"}, "values": {"sites": {"Sb": {"isomer_shift_mm_per_s": -6.08, "quadrupole_coupling_mm_per_s": 15.32, "Vzz_1e21_V_per_m2": -34.9, "asymmetry": 0.31, "Vzz_axis": "along c"}}}, "ground_state": {"method": "r²SCAN", "program": "dft", "energy_above_hull_meV_per_atom": 66, "magnetic_order": "none"}, "notes_on_the_results": {"notes": ["By Löwdin's projections, Sb's valence shell holds 1.70 s and 1.79 p electrons, of which the p orbital along the axis of Vzz holds 0.77 electrons, and the two across it 0.51 each on average. These counts move charge from anions to cations, so they compare only between sites with like neighbours, and to about 0.03 electron. In our tests such counts followed large changes of a gradient, but not always those of about 10%. In a few test crystals an s electron was worth about −19 mm/s of shift, and a p electron +1."]}, "run_times": {"this_property": ["r²SCAN single point with electric field gradients (20 atoms, 144 k-points): 20 s on 4 vCPUs (AMD EPYC).", "r²SCAN single point (20 atoms, 144 k-points): 35 s on 4 vCPUs (AMD EPYC).", "Together these used 3.7 vCPU-minutes."]}}